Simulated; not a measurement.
{"property": "capture of carriers at a defect's level", "host": "monoclinic ZrO₂", "formula": "ZrO2", "space_group": "P2_1/c", "defect": "Ir on a site of Zr", "symbol": "Ir_Zr", "level": "(0/-1)", "series": ["Capture at the levels of Ir_Zr in monoclinic ZrO₂", "Capture at the (0/-1) level of Ir_Zr in monoclinic ZrO₂, alone and with a neighbouring defect", "Capture at the (0/-1) level of defects on a site of Zr in monoclinic ZrO₂", "Capture at the (0/-1) level of Ir on a cation's site, in several hosts"], "method": "Every value is calculated by DFT, and not measured, in our plane-wave PAW DFT code. Each is under its method's name: the screened hybrid HSE06; DD-r²SCAN, which is r²SCAN with a share of 1/ε∞ = 0.206 of unscreened exact exchange; the middle-range hybrid HISS; or plain r²SCAN, whose gap is too narrow. The cell has 144 sites, on r²SCAN's lattice, with one mean-value k-point and smooth cutoffs centred on 510 eV (HSE06 and HISS) and 570 eV (DD-r²SCAN and r²SCAN). Each charge's start came from a search of many sites, shapes and spins in r²SCAN and HSE06. HSE06 relaxed those starts. To find two states that a downhill path joins, one charge's structure is then given the other charge and relaxed. Each method relaxed both states at those spins, and followed each along the line through the minima, with closed shells kept unpolarised. Lower electronic states were searched for at both minima's structures, and not at the other points. The points take a looser SCF tolerance than the default, which moved a test's energy by under 0.2 meV. Where the carrier leaves its orbital on the defect, the difference of the two curves is extended as a straight line. Levels have Kumagai and Oba's correction (Phys. Rev. B 89, 195205), and count from that method's own band edges. The ions beyond the cell are added, as a second vibration that a point charge displaces, to the relaxation energies, Huang–Rhys factors, light, barriers and cross-sections. Cross-sections follow Alkauskas, Yan and Van de Walle (Phys. Rev. B 90, 075202), on each method's anharmonic curves. All take HSE06's electron–phonon coupling with the bands within 26 meV of the edge, uncorrected for the cell's charge, and a point charge's Sommerfeld factor at HSE06's harmonic mean mass. That analysis is by our own code. There is no spin–orbit coupling, dispersion term, vibrational entropy or narrowing of the gap by vibrations.", "lab_check": {"result": "This kind missed most of the marks that were set before it was compared with measurements. Only its levels passed. The figures are HSE06's, mostly for Si, Ge and GaN, and no gate oxide or silicon nitride was checked.", "levels": "Passed in HSE06 and DD-r²SCAN, and missed in the other two. 55 of 57 were found, and missed by 0.13 eV on average (10% of the gap), and by up to 0.67. DD-r²SCAN's missed by 0.13, HISS's by 0.18 and r²SCAN's by 0.28. Differences within a host missed by 0.14 eV, which is 90% of their mean size, though those over 0.2 eV had the right sign in 93% of pairs. The only three in oxides (Ga₂O₃ and ZnO) were all about 0.4 eV too shallow (34 to 71% of their depth). HSE06's gaps of GaN and AlN are 8% too narrow, and the other hybrids' 5 to 16% too wide. Oxides' gaps may be further off.", "relaxation_energies": "Missed. 20 were too large by 0.17 eV on average (53% of the measured mean), as an offset and not a factor, and the other hybrids' were larger still. In GaN about 0.07 eV of that comes from how the measured ones are defined. Changes within a host were good to 28%, and those over 0.1 eV had the right sign in 96% of pairs. Ten phonon energies were 37% too low, largely as they leave out the ions beyond the cell.", "light": "Missed. All 16 energies were too low, by 0.45 eV on average (17%; DD-r²SCAN's missed by 12% and HISS's by 11%) and by up to 1.3 in ZnO, though changes over 0.2 eV within a host all had the right sign. Ten widths in GaN were within 11% on average, but their order was unreliable.", "cross_sections": "Missed badly. 30 of 44 got a value. The 16 that release under three times their relaxation energy were off by a median factor of 10, and by up to 10⁵. The other 14 were off by a median factor of about 6,000, and by up to 10¹⁰ or more, nearly all too low, as were all 7 at attractive centres.", "barriers": "Missed. The cross-sections' own had a value for only 11, which missed by 0.02 eV on average, or as much as their size. Of the 16 classical barriers on the curves, 8 were under 0.1 eV, and the rest were 0.12 to 2.3 eV. So a high barrier or a small cross-section here doesn't show that the real capture is slow."}, "known_error": "A random sample, of 69 levels of 25 defects, was repeated in HSE06 in a cell about twice as large, at one k-point. In gaps over 2 eV the levels moved by 0.3% of the gap on average, the relaxation energies by 1.5% of their mean and the barriers by 5% of theirs. In narrower gaps those were 1.3%, 7% and 27%, the last mostly in a few cases. Cross-sections typically moved under twofold, but at worst by over 10⁵ (in Ge). By the later, fuller set of those repeats, about one in nine distances between the minima, and one in seven Huang–Rhys factors, moved by 10% or more. Searching 26 crossings in all coordinates changed their barriers by about 20% of their mean, and lowered 5 by over 0.1 eV. In a small cell, VASP's HSE06 repeated 172 sums of the two relaxation energies to 0.3% of their mean in the wider gaps, and to 0.5% in the narrower. In one more it ended in another electronic state, and was 55% higher. A barrier that rests on an extended curve is rough. Searching 47 defects again, with three times the random moves, found a state that was over 0.1 eV lower at 5 of their 154 stable charges (3%), all in oxides.", "definitions": "Q is the mass-weighted distance along the straight line from the higher charge's minimum (x = 0) to the lower's (x = 1). A charge's relaxation energy is its energy at the other's structure above its own minimum. Its phonon energy is from the cell's curvature along Q about that minimum, and its Huang–Rhys factor counts the phonons in its relaxation. A barrier on the curves is the least classical energy at which the two states meet, with the carrier at its band's edge. Tunnelling or a crossing off the line can make a real activation energy far lower, and a repulsive centre's field adds to it. Marcus's is (released − λ)²/4λ, for the mean relaxation energy λ, where the two are within twofold. A capture is inverted if it releases more than the final charge's relaxation energy. Light's energies are vertical ones, between the level and that band's edge. They're given where they lie in the gap and both charges keep the carrier on the defect, and don't show that it glows. A width is at half height, for a Gaussian. It takes one vibration along the line for all those in the cell, and so is narrower than they would give wherever soft and stiff ones both take part. A cross-section is for direct capture by many phonons alone, into one final structure, and is the coefficient over √(3kT/m), with the density-of-states mass. It leaves out capture through excited or hydrogen-like states, other vibrations, Auger capture and light, so a real one can be far larger. The carrier is taken to be in its band, though many oxides trap holes by themselves. A host's atom between the sites, with an empty site beside it, has sometimes just swung aside by about 1 Å, with its bonds whole. A small v is a vacancy.", "notes_with_values_in_HSE06_unless_they_name_another_method": ["In this host HSE06 traps a hole with no defect, about 0.18 eV from its band's edge. So a defect binds one only by as much as its level is deeper than that."], "band_gap_eV": {"HSE06": 5.29, "DD-r²SCAN": 6.01, "HISS": 6.14, "r²SCAN": 4.15}, "level_above_valence_band_eV": {"HSE06": 2.6, "DD-r²SCAN": 2.97, "HISS": 3.1, "r²SCAN": 2.01}, "distance_between_the_minima_u½Å": {"HSE06": 1.51, "DD-r²SCAN": 1.51, "HISS": 1.42, "r²SCAN": 1.7}, "longest_move_of_an_atom_Å": {"HSE06": 0.1, "DD-r²SCAN": 0.1, "HISS": 0.1, "r²SCAN": 0.12}, "part_of_each_relaxation_energy_from_ions_beyond_the_cell_eV": 0.27, "states": [{"charge": 0, "net_spin_μB": 1, "structure_in_HSE06": "One Ir lies on a 7-fold site of Zr, with 6 O at 1.94 to 2.12 Å.", "relaxation_energy_eV": {"HSE06": 0.82, "DD-r²SCAN": 0.84, "HISS": 0.89, "r²SCAN": 0.75}, "phonon_energy_meV": {"HSE06": 46, "DD-r²SCAN": 47, "HISS": 52, "r²SCAN": 38}, "Huang_Rhys_factor": {"HSE06": 15.0, "DD-r²SCAN": 15.0, "HISS": 15.0, "r²SCAN": 16.0}}, {"charge": -1, "net_spin_μB": 0, "structure_in_HSE06": "One Ir lies 0.32 Å from a 7-fold site of Zr, with 6 O at 2.00 to 2.21 Å.", "relaxation_energy_eV": {"HSE06": 0.82, "DD-r²SCAN": 0.84, "HISS": 0.89, "r²SCAN": 0.76}, "phonon_energy_meV": {"HSE06": 45, "DD-r²SCAN": 45, "HISS": 50, "r²SCAN": 37}, "Huang_Rhys_factor": {"HSE06": 15.0, "DD-r²SCAN": 16.0, "HISS": 16.0, "r²SCAN": 16.0}}], "electron_capture": {"reaction": "Ir_Zr(0) + e⁻ → Ir_Zr(-1)", "centre": "neutral", "energy_released_eV": {"HSE06": 2.69, "DD-r²SCAN": 3.04, "HISS": 3.03, "r²SCAN": 2.14}, "Marcus's_barrier_eV": {"HSE06": 1.07, "DD-r²SCAN": 1.44, "HISS": 1.29, "r²SCAN": 0.63}, "emitted_light_eV": {"HSE06": 1.87, "DD-r²SCAN": 2.2, "HISS": 2.15, "r²SCAN": 1.38}, "its_width_at_0_K_eV": {"HSE06": 0.52, "DD-r²SCAN": 0.52, "HISS": 0.55, "r²SCAN": 0.48}, "absorbed_light_that_frees_the_carrier_eV": {"HSE06": 3.51, "DD-r²SCAN": 3.88, "HISS": 3.93, "r²SCAN": 2.89}, "doubts_on_the_cross_section": "In HSE06 the capture releases over three times its relaxation energy, where one vibration gives far too little, and other routes usually take over.", "direct_multiphonon_cross_section_at_300_K_cm²": {"HSE06": 3.7e-24, "DD-r²SCAN": "under 1e-24", "HISS": "under 1e-24", "r²SCAN": 5.9e-21}, "in_HSE06": {"coupling_eV_per_u½Å": 0.0086, "coupling_taken_at": "Ir_Zr(-1)", "Sommerfeld_factor_at_300_K": 1.0, "coefficient_at_300_K_cm³_per_s": 2.5e-17, "cross_section_cm²": {"150 K": "under 1e-24", "450 K": 3.2e-23}, "its_activation_energy_near_300_K_eV": 0.11}}, "hole_capture": {"reaction": "Ir_Zr(-1) + h⁺ → Ir_Zr(0)", "centre": "attractive", "energy_released_eV": {"HSE06": 2.6, "DD-r²SCAN": 2.97, "HISS": 3.1, "r²SCAN": 2.01}, "barrier_rests_on_an_extended_curve_in": "HSE06, DD-r²SCAN, HISS and r²SCAN", "Marcus's_barrier_eV": {"HSE06": 0.97, "DD-r²SCAN": 1.36, "HISS": 1.37, "r²SCAN": 0.52}, "emitted_light_eV": {"HSE06": 1.78, "DD-r²SCAN": 2.13, "HISS": 2.21, "r²SCAN": 1.26}, "its_width_at_0_K_eV": {"HSE06": 0.51, "DD-r²SCAN": 0.52, "HISS": 0.55, "r²SCAN": 0.47}, "absorbed_light_that_frees_the_carrier_eV": {"HSE06": 3.42, "DD-r²SCAN": 3.81, "HISS": 3.99, "r²SCAN": 2.78}, "doubts_on_the_cross_section": "In HSE06 the capture releases over three times its relaxation energy, where one vibration gives far too little, and other routes usually take over. An attractive centre often captures much faster through its hydrogen-like states.", "direct_multiphonon_cross_section_at_300_K_cm²": {"HSE06": 4.6e-23, "DD-r²SCAN": "under 1e-24", "HISS": "under 1e-24", "r²SCAN": 7.5e-20}, "in_HSE06": {"coupling_eV_per_u½Å": 0.0045, "coupling_taken_at": "Ir_Zr(0)", "Sommerfeld_factor_at_300_K": 13.0, "coefficient_at_300_K_cm³_per_s": 3e-16, "cross_section_cm²": {"150 K": 1.6e-23, "450 K": 2.9e-22}, "its_activation_energy_near_300_K_eV": 0.09}}, "agreement_between_methods": {"the_level_lies": {"in the gap's lower half": "HSE06, DD-r²SCAN and r²SCAN", "in the gap's upper half": "HISS"}, "the_lower_barrier_on_the_curves_is": {"the hole's": "HSE06 and DD-r²SCAN", "the electron's": "HISS", "neither, within 0.05 eV or both too high": "r²SCAN"}, "the_electron's_capture_is": {"inverted": "HSE06, DD-r²SCAN, HISS and r²SCAN"}, "the_hole's_capture_is": {"inverted": "HSE06, DD-r²SCAN, HISS and r²SCAN"}, "range_of_λ_among_the_hybrids_as_percent_of_its_mean": 8}, "atoms_in_HSE06": {"orbital_that_takes_the_carrier": "By Löwdin's projections at x = 0.5 and one k-point, which can make like atoms differ, it has 73% on Ir1 (mostly d) and 7% on O1 (mostly p), and 1% on the half of the atoms that is furthest from the defect.", "bonds_and_near_distances_that_change_most_Å_from_0_to_-1": ["O6–Ir1 2.118 → 2.214", "O4–Ir1 2.067 → 2.149", "Zr2–O1 2.073 → 1.995", "O1–Ir1 1.940 → 2.001", "Zr1–O4 2.189 → 2.133", "O6–Zr3 2.407 → 2.353"], "columns": "atom | place at x = 0, in Å from the defect's middle | move to x = 1, in Å | moments at x = 0 and 1, in μB | Bader charges likewise", "nearest_atoms": ["Ir1 | 0.00 0.00 0.00 | -0.02 0.02 -0.06 | 0.74 0.00 | 1.88 1.50", "O1 | -1.64 1.02 -0.10 | -0.10 0.01 0.02 | 0.08 0.00 | -1.18 -1.22", "O2 | -0.75 -0.82 -1.64 | 0.00 -0.01 -0.08 | 0.02 0.00 | -1.20 -1.22", "O3 | -1.06 -1.50 0.93 | 0.00 -0.03 -0.02 | 0.01 0.00 | -1.22 -1.25", "O4 | 1.57 -1.15 -0.70 | 0.06 -0.04 -0.02 | 0.04 0.00 | -1.28 -1.31", "O6 | 0.72 1.23 1.56 | 0.02 0.03 0.04 | 0.02 0.00 | -1.28 -1.31", "O7 | 1.35 -1.32 2.03 | 0.04 -0.04 0.06 | 0.04 0.00 | -1.33 -1.33", "Zr1 | 2.28 -2.69 0.67 | -0.01 0.02 -0.01 | 0.01 0.00 | 2.74 2.74", "Zr2 | -2.86 2.52 0.66 | -0.01 -0.01 0.00 | 0.01 0.00 | 2.73 2.71", "Zr3 | -0.39 2.93 2.85 | 0.01 -0.02 -0.01 | 0.00 0.00 | 2.73 2.72"]}, "curves_in_HSE06": {"columns": "x | Q in u½Å | the cell's energy in eV above its own minimum, of Ir_Zr(0) | of Ir_Zr(-1). Brackets mark a point that the curve leaves out, as one charge's electrons are changing their state there or before it, and a dash one that wasn't obtained.", "points": ["-2.07 | -3.12 | 2.606 | 5.297", "-0.50 | -0.75 | 0.144 | 1.241", "0.00 | 0.00 | 0.000 | 0.548", "0.25 | 0.38 | 0.035 | 0.307", "0.50 | 0.75 | 0.140 | 0.136", "0.75 | 1.13 | 0.313 | 0.034", "1.00 | 1.51 | 0.551 | 0.000", "1.51 | 2.27 | 1.218 | 0.138", "2.06 | 3.10 | (2.161) | 0.597", "2.63 | 3.96 | – | 1.397", "3.23 | 4.87 | – | 2.596"]}, "host_crystal": {"primitive_cell_Å": ["5.1534 0.0000 -0.0098", "0.0000 5.2249 0.0000", "-0.8617 0.0000 5.2606"], "supercell_matrix": [[-1, -2, -1], [1, -2, 1], [-2, 1, 1]], "nearest_image_Å": 12.5, "means_over_directions_in_r²SCAN": {"optical_permittivity": 4.86, "static_permittivity": 20.1, "mean_longitudinal_optical_phonon_meV": 87}, "masses_of_one_band_and_valley_in_HSE06": {"electron": {"density_of_states": 3.1, "harmonic_mean": 1.4}, "hole": {"density_of_states": 3.3, "harmonic_mean": 2.6}}}, "run_times": ["HSE06 relaxation and search for lower electronic states in our DFT code, 3 runs (144 atoms): 25 to 50 s each on one H100.", "HSE06 in our DFT code: both charges' relaxations, the points of both curves, and the searches for lower electronic states (144 atoms): 239 s on one H100.", "HSE06 relaxation of the perfect supercell, and band edges in the primitive cell, in our DFT code (144 atoms): 16 s on one H200.", "HSE06 electron–phonon couplings with the band edges in our DFT code (144 atoms): 147 s on one H100.", "DD-r²SCAN in our DFT code: both charges' relaxations, the points of both curves, and the searches for lower electronic states (144 atoms): 322 s on one H100.", "DD-r²SCAN relaxation of the perfect supercell, and band edges in the primitive cell, in our DFT code (144 atoms): 15 s on one H200.", "HISS in our DFT code: both charges' relaxations, the points of both curves, and the searches for lower electronic states (144 atoms): 271 s on one H100.", "HISS relaxation of the perfect supercell, and band edges in the primitive cell, in our DFT code (144 atoms): 33 s on one H200.", "r²SCAN in our DFT code: both charges' relaxations, the points of both curves, and the searches for lower electronic states (144 atoms): 1,099 s on 32 vCPUs (AMD EPYC 9755).", "r²SCAN relaxation of the perfect supercell, and band edges in the primitive cell, in our DFT code (144 atoms): 18 s on 32 vCPUs (Intel Xeon)."]}